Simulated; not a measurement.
{"formula": "Ti2Ni9Ir", "space_group": "C2/m", "property": "relaxed structure and formation energy", "method": {"name": "r²SCAN", "program": "dft", "known_error": "On magnetic metals in our tests, it missed measured formation enthalpies by 0.08 eV per atom and volumes by 2% on average. Its competing phases and elements may have used any of our builds. Put on one zero, their energies agreed within 0.13 meV per atom in nine of ten, but about one magnetic run in fifty ended in another state."}, "notes": ["A learned potential took the relaxation's first steps, and DFT finished it. No distortion of lower symmetry was looked for, except any that an order of spins or orbitals brings, so the crystal may be unstable against one.", "The values with spin–orbit coupling rest on a further run, with no atom moved and the spins started along c. All the others leave it out.", "The hull is built from a list of measured and predicted phases of these elements, in the same method. Most of those were relaxed by a learned potential and then loosely by DFT, which in a few left the potential's cell as it was.", "In our tests the cohesive energies of 22 transition metals missed by 0.4 eV per atom on average, and a compound carries its elements' errors in proportion.", "The states at the Fermi level are averaged over about 0.1 eV.", "A label such as Ni1 counts that element's sites, in the structure's order.", "The formation energy is relative to ω-Ti (lower in r²SCAN than its usual form), ferromagnetic fcc Ni and fcc Ir.", "Our list of phases has no other structure of this formula, so none was compared."], "caution": "Some of these results are doubtful; see the notes after them.", "structure": {"cell": {"a": 10.721, "b": 3.593, "c": 7.987, "beta": 116.65}, "sites": [["Ti", "4i", 0.4154, 0, 0.7531], ["Ni", "2a", 0, 0, 0], ["Ni", "4i", 0.0863, 0, 0.7567], ["Ni", "4i", 0.1688, 0, 0.504], ["Ni", "4i", 0.2496, 0, 0.2476], ["Ni", "4i", 0.3298, 0, -0.0004], ["Ir", "2d", 0, 0.5, 0.5]], "relaxed_in": "r²SCAN", "before_relaxation": {"source": "a calculated one from the Alexandria database", "space_group": "C2/m", "cell": {"a": 10.846, "b": 3.619, "c": 8.08, "beta": 116.71}, "sites": [["Ti", "4i", 0.4157, 0, 0.7535], ["Ni", "2a", 0, 0, 0], ["Ni", "4i", 0.0864, 0, 0.7561], ["Ni", "4i", 0.1689, 0, 0.5033], ["Ni", "4i", 0.2495, 0, 0.2479], ["Ni", "4i", 0.3308, 0, 0.0009], ["Ir", "2d", 0, 0.5, 0.5]]}}, "values": {"formation_energy_eV_per_atom": -0.296, "energy_above_hull_meV_per_atom": 54, "cohesive_energy_eV_per_atom": 5.16, "band_gap_eV": 0.0, "states_at_fermi_level_per_eV_per_atom": 0.86, "unenhanced_sommerfeld_coefficient_mJ_per_K2_per_mol_of_atoms": 2.03, "density_g_per_cm3": 9.86, "volume_Å3_per_atom": 11.46, "magnetic_order": "ferromagnetic", "kind_of_order_is_decided_in_this_method": false, "net_moment_μB_per_formula_unit": 2.13, "formation_energy_with_spin_orbit_eV_per_atom": -0.297, "band_gap_with_spin_orbit_eV": 0.0, "states_at_fermi_level_with_spin_orbit_per_eV_per_atom": 0.87, "dimensions_of_bonding": 3, "is_polar": false, "nearest_neighbours_Å": {"Ni–Ni": 2.46, "Ti–Ni": 2.5, "Ni–Ir": 2.53}, "neighbours": {"Ti": "11 Ni at 2.50 to 2.57 Å and 1 Ir at 2.56 Å [cuboctahedron]", "Ni1": "8 Ni (2 at 2.50, 2 at 2.51 and 4 at 2.56 Å) and 4 Ti at 2.52 Å [cuboctahedron]", "Ni2": "8 Ni at 2.46 to 2.59 Å, 2 Ti at 2.56 Å and 2 Ir at 2.57 Å [cuboctahedron]", "Ni3": "3 Ti (1 at 2.50 and 2 at 2.57 Å), 7 Ni at 2.52 to 2.59 Å and 2 Ir at 2.54 Å [cuboctahedron]", "Ni4": "9 Ni at 2.49 to 2.56 Å, 2 Ti at 2.52 Å and 1 Ir at 2.53 Å [cuboctahedron]", "Ni5": "10 Ni at 2.46 to 2.56 Å and 2 Ti at 2.52 and 2.55 Å [cuboctahedron]", "Ir": "10 Ni (2 at 2.53, 4 at 2.54 and 4 at 2.57 Å) and 2 Ti at 2.56 Å [cuboctahedron]"}, "shortest_distances_of_other_pairs_Å": {"Ti–Ti": 3.52, "Ir–Ir": 3.59}, "lowest_mixture_of_other_formulas": [{"formula": "TiNi3", "space_group": "P6_3/mmc", "share_of_atoms": 0.333, "formation_energy_eV_per_atom": -0.465, "structure_is_from": "the Materials Project"}, {"formula": "TiNi2Ir", "space_group": "P4/mmm", "share_of_atoms": 0.333, "formation_energy_eV_per_atom": -0.587, "structure_is_from": "Alexandria"}, {"formula": "Ni", "share_of_atoms": 0.333}], "energy_above_that_mixture_meV_per_atom": 54}, "notes_on_the_results": {"notes": ["The magnetic order is undecided, since the lowest states are too close to rank with confidence. DFT often gives a metal weak moments that the real one lacks, so this one's may not be real."]}, "run_times": {"relaxation_and_ground_state": ["The learned potential PET-OMat, first guess at the structure, which DFT may not use (12 atoms): 12 s on 4 vCPUs (AMD EPYC).", "r²SCAN single point, 2 runs (12 atoms): 16 s (240 k-points, light settings) and 22 s (81 k-points, spin-polarised) on 4 vCPUs (AMD EPYC).", "r²SCAN single point, 11 runs (12 atoms): from 8 s (240 k-points, spin-polarised, light settings) to 39 s (735 k-points, spin-polarised) on 16 vCPUs, summing to 2.9 min.", "r²SCAN relaxation, 2 runs (12 atoms, 288 k-points): 11 s (6 steps) and 21 s (spin-polarised, 5 steps) on 16 vCPUs (AMD EPYC).", "r²SCAN single point with band energies, 2 runs (12 atoms, 735 k-points, spin-polarised): 37 s (bands at 214 k-points) and 41 s (bands at 215 k-points) on 16 vCPUs (AMD EPYC).", "r²SCAN single point with density of states (12 atoms, 144 k-points, 1,152-point k-mesh for the density of states, spin-polarised): 24 s on 16 vCPUs (AMD EPYC).", "r²SCAN+SOC single point with density of states (12 atoms, 144 k-points, 1,152-point k-mesh for the density of states): 55 s on 16 vCPUs (AMD EPYC).", "Together these used 99 vCPU-minutes."]}}